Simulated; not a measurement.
{"formula": "MnB", "space_group": "Pnma", "property": "relaxed structure and ground state", "method": {"name": "B3LYP", "program": "dft", "in_general": "The crystal is relaxed with density functional theory in a plane-wave PAW code, using B3LYP, a hybrid functional that was fitted to molecules, with a fifth of exact exchange, with spin. DFT starts from a learned potential's guess (PET-MAD or PET-OMat) where that lies near the starting structure, and from the starting structure too where the guess goes far. A few collinear magnetic orders are tried wherever a moment survives, and the relaxation keeps the starting symmetry unless such an order lowers it. All this is at 0 K, for perfectly ordered crystals, without zero-point energy, spin–orbit coupling, a Hubbard U or long-range dispersion forces. Here r²SCAN relaxes each crystal first and searches its magnetic orders. B3LYP then relaxes it again on a coarser k-mesh, and its energy is corrected to the usual mesh by the change that r²SCAN shows between the two. In HSE06, where we tested it, that leaves an error of about 2 meV per atom in an insulator, and up to 20 in a metal. Where both functionals give a crystal no moments and a gap of over 0.15 eV, and r²SCAN shows that the coarser mesh displaces its structure, that is corrected in the same way.", "caveats": ["In a magnetic alloy or element, B3LYP has several states of the d orbitals, and one of lower symmetry may lie below this one. In our tests in HSE06 one did in four of eight such metals, by 0.04 to 0.21 eV per atom. Opposed spins can themselves lower the symmetry and reach such a state, so the difference between the two orders may be off by as much."]}, "notes": ["In a magnetic alloy or element, B3LYP has several states of the d orbitals, and one of lower symmetry may lie below this one. In our tests in HSE06 one did in four of eight such metals, by 0.04 to 0.21 eV per atom. Opposed spins can themselves lower the symmetry and reach such a state, so the difference between the two orders may be off by as much.", "B3LYP began from r²SCAN's result, and ran on a coarser k-mesh. Its energy is corrected to the usual mesh by the change that r²SCAN shows between the two, which in a metal leaves it uncertain by 5 to 20 meV per atom."], "values": {"volume_Å3_per_atom": 8.7, "density_g_per_cm3": 6.27, "formation_energy_eV_per_atom": -0.095, "band_gap_eV": 0.0, "magnetic_order": "ferromagnetic", "net_spin_moment_μB_per_formula_unit": 2.36, "largest_atomic_spin_moment_μB": 2.52}, "structure": {"cell": {"a": 5.668, "b": 2.961, "c": 4.149}, "sites": [["Mn", "4c", 0.1762, 0.25, 0.1207], ["B", "4c", 0.0334, 0.25, 0.616]], "relaxed_in": "B3LYP", "starting_structure": "a measured one from the Crystallography Open Database", "before_relaxation": {"space_group": "Pnma", "cell": {"a": 5.563, "b": 2.977, "c": 4.147}, "sites": [["Mn", "4c", 0.1759, 0.25, 0.1208], ["B", "4c", 0.0341, 0.25, 0.6128]]}}, "measured": ["Measured at 300 K: a = 5.563 Å, b = 2.977 Å and c = 4.147 Å (Bocarsly et al., Chemistry of Materials, 2019; COD 4003013). The relaxed volume is 1.4% larger. In the measured cell, the relaxed fractional coordinates put every atom within 0.02 Å of its measured place."], "notes_on_the_results": {"notes": ["Relaxed MnB: space group Pnma, 8 atoms in the primitive cell, 8.70 Å³ per atom, 6.27 g/cm³", "Neighbours: Mn has 7 B (2 at 2.19, 3 at 2.21 and 2 at 2.25 Å) and 10 Mn (6 at 2.68, 2 at 2.96 and 2 at 3.03 Å). B has 2 B at 1.81 Å (110° apart) and 7 Mn (2 at 2.19, 3 at 2.21 and 2 at 2.25 Å).", "Formation energy: −0.095 eV per atom, from antiferromagnetic δ-Mn (space group Im-3m, not its usual form) and α-rhombohedral B (space group R-3m).", "Magnetism: undecided, since B3LYP can't rank its best parallel and opposed orders. The results here are for the one that is ferromagnetic, with a net moment of 2.36 μB per formula unit (μ₀M = 1.578 T). The moments within atomic spheres, whose radii are about 0.4 of each atom's shortest bond and so grow with it, are Mn 2.52, B −0.16 μB. r²SCAN searched the magnetic orders from 18 collinear starts, and its best with opposed spins was then relaxed in B3LYP too. In B3LYP that lies 17.5 meV per Mn above parallel spins, give or take 40 on these k-meshes, which is too little to rank them. In r²SCAN itself, the best order with opposed spins lies 114 meV per Mn above parallel spins.", "r²SCAN had relaxed the crystal to 8.32 Å³ per atom.", "Band gap (B3LYP): none, so it is a metal."]}, "run_times": {"this_calculation": ["r²SCAN single point, 16 runs: from 6 s (8 atoms, 120 k-points, spin-polarised) to 13 s (8 atoms, 480 k-points, spin-polarised, light settings) on 4 vCPUs (AMD EPYC), summing to 2.6 min.", "r²SCAN single point, 14 runs (spin-polarised): from 4 s (16 atoms, 240 k-points, light settings) to 31 s (16 atoms, 576 k-points) on 16 vCPUs (AMD EPYC), summing to 2.0 min.", "r²SCAN relaxation, 5 runs (spin-polarised): from 8 s (8 atoms, 540 k-points, 6 steps) to 62 s (16 atoms, 324 k-points, 8 steps) on 16 vCPUs (AMD EPYC), summing to 1.9 min.", "B3LYP single point, 6 runs (spin-polarised): from 3.0 min to 13 min (both of those: 8 atoms, 216 k-points) on 16 vCPUs, summing to 41 min.", "B3LYP relaxation, 2 runs (spin-polarised): 9.8 min (8 atoms, 216 k-points, 9 steps) and 50 min (16 atoms, 108 k-points, 11 steps) on 16 vCPUs (AMD EPYC).", "Together these used 28 vCPU-hours."]}}